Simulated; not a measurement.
{"property": "adsorption energy", "adsorbate": "HfCp(NMe2)3", "adsorbate_name": "(cyclopentadienyl)tris(dimethylamido)hafnium", "adsorbate_formula": "C11H23HfN3", "surface": "bare rutile TiO₂(110)", "series": ["Adsorption of compounds of Hf on bare rutile TiO₂(110), changing the ligands", "Adsorption of HfCp(NMe2)3 on the bare (110) faces of rutile oxides, changing the metal", "Adsorption of HfCp(NMe2)3 on rutile TiO₂(110), changing how the surface is ended"], "definition": "The energy of the slab with one adsorbate, less those of the relaxed clean slab and the free adsorbate, so that a negative one means binding. It has no zero-point, thermal or spin–orbit term.", "method": "Plane-wave PAW DFT, with a dipole correction and Gaussian smearing of 0.01 eV, extrapolated to none. r²SCAN+rVV10 relaxed the slabs at a cutoff of 570 eV with a shifted 2×2 mesh. rev-vdW-DF2, RPBE-D3, HSE06-D3 and ωB97M-V are self-consistent single points on those structures, at 510 eV (570 for ωB97M-V). D3 is the dftd3 library's, with zero damping for RPBE and Becke–Johnson damping for HSE06. The free adsorbate is in a box, at Γ, relaxed from a conformer that the learned potential OrbMol chose. The DFT code's cutoffs are the middle of a smooth edge, and its single points have its search for lower electronic states. The slab's runs have no spin, and that with the adsorbate was tested for a magnetic state.", "slab": "The slab was cut from the bulk crystal, with 3 trilayers, of which the lowest is held. Its back has split water, which stands in for the crystal below. Its cell has 78 O, 12 H and 36 Ti, and one adsorbate on one side, which is 0.87 per nm².", "search": "The learned potential PET-MAD with D3 and another learned potential proposed poses from 240 starts and 48 further moves. DFT took a few steps in 16 trials, and went on to relax 6. The search was for the whole molecule, and didn't look for its reactions, whose products may lie much lower. A further search with PET-MAD, from 80 more starts, let the molecule's ligands slip on its metal, and DFT's trials include its best whole poses. Starts were put in contact, so a barrier may lie between the gas and a structure here.", "known_errors": "Against 25 measured energies of small molecules on bare MgO, TiO₂ and ZnO, r²SCAN+rVV10 passed our check. It missed them by 0.12 eV on average (20% of their mean), always binding too strongly, and changes between like cases by 0.08 eV (23%). The other methods' errors in the energies were 9% in rev-vdW-DF2, 17% in RPBE-D3, 24% in HSE06-D3 and 19% in ωB97M-V. None of those adsorbates had Hf, so this case counts as unchecked. In 76 adsorptions of molecules on silicon and, less often, its oxide and nitride, mostly weak ones, the mean differences from our values corrected to CCSD(T) were 8% (0.05 eV) for r²SCAN+rVV10, 10% for rev-vdW-DF2, 12% for ωB97M-V, 15% for RPBE-D3 and 17% for HSE06-D3. In 70 random cases, two searches that were at least as thorough as this one differed by over 0.05 eV in five (by up to 1.2 eV, or about 50%), and in a sixth only one of them found a minimum with the molecule whole. So a lower structure is missed in a few per cent or more. In 25 cases, 1.3 to 2 times the area moved the energy by 0.02 eV on average (1%), and 0.19 at most. In 27 cases on nine crystalline faces, a slab half as thick again moved it by 0.01 eV on average (1%) and 0.08 at most, but on rutile TiO₂(110) the thickness moved it by up to 0.3 eV (12%).", "notes": ["Binding on this face swings with the number of layers. On the bare slab, split water is bound about 0.1 eV (8%) more strongly than the mean for six and seven layers, and NH₃ within 2% of it. The slab's highest filled level lies in its lower half, about 0.3 eV inside the upper half's gap."], "adsorption_energy_eV": {"r²SCAN+rVV10": -1.34, "rev-vdW-DF2": -0.98, "RPBE-D3": -1.23, "HSE06-D3": -1.57, "ωB97M-V": -1.5}, "agreement": "The 5 functionals agree on the sign. They span 0.59 eV, or 44% of r²SCAN+rVV10's value.", "lower_product_from_another_start": {"about": "So in r²SCAN+rVV10 the whole adsorbate is at best metastable. The barrier to this wasn't calculated and may be high, and other products may lie lower.", "binding": "It is split into C9H17HfN2 (bonded to the surface's O and Ti) and C2H6N (bonded to the surface's Ti). Within the adsorbate 1 Hf–N bond opened. Within the slab 1 Ti–O bond opened.", "energy_from_the_same_zero_eV": {"r²SCAN+rVV10": -2.85, "rev-vdW-DF2": -2.36, "RPBE-D3": -2.52, "HSE06-D3": -3.2, "ωB97M-V": -3.14}}, "log10_of_the_desorption_rate_per_s": {"about": "Only an estimate, which takes the binding energy for the barrier. Its prefactor of 1e16 per second is assumed, and could be off by two or three powers of ten. Each 0.1 eV of error in the energy is about another, and r²SCAN+rVV10 mostly binds too strongly, so the true rate is probably higher, and may lie outside the range. A reaction may come first.", "150 °C": {"r²SCAN+rVV10": 0, "range_over_the_functionals": [-3, 4]}, "300 °C": {"r²SCAN+rVV10": 4, "range_over_the_functionals": [2, 7]}}, "in_r²SCAN+rVV10": {"geometry": {"about": "A bond here is a distance within 0.4 Å of the sum of two covalent radii, or 0.3 Å with H.", "binding": "1 of its N is bonded to 1 Ti of the surface. Within the adsorbate 1 Hf–H bond formed.", "bonds_to_the_surface": {"adsorbate N (which had bonds to 2 C and 1 Hf) to surface Ti (which had bonds to 5 O)": {"ang": [2.2], "bond_index_ICOBI": [0.5]}}, "height_of_its_lowest_N_over_the_outermost_O_ang": 1.2, "its_most_changed_bonds_free_and_adsorbed_ang": {"Hf–N": [[2.042, 2.265], [2.047, 2.017], [2.036, 2.065]], "Hf–C": [[2.535, 2.471], [2.559, 2.519], [2.512, 2.487], [2.537, 2.523]], "C–N": [[1.445, 1.475], [1.457, 1.484], [1.445, 1.462], [1.447, 1.456]]}, "angles_free_and_adsorbed_deg": {"at its bonded N": [[109.8, 114.6, 135.6], [89.0, 98.4, 106.0]]}, "largest_move_in_the_slab_but_for_H_ang": {"Ti": 0.43}, "shortest_distance_to_its_periodic_images_ang": 4.86}, "parts_of_the_energy_eV": {"straining_the_slab": 1.06, "straining_the_adsorbate": 1.11, "between_its_periodic_images_without_the_slab": -0.02, "joining_the_two_in_those_shapes": -3.49}, "rVV10's_term_within_the_whole_eV": -0.9, "bader_charges_e": {"net_on_the_adsorbate's_atoms": 0.22, "at_its_closest_bonds_before_and_after": {"adsorbate N (which had bonds to 2 C and 1 Hf)": [-1.25, -1.21], "surface Ti (which had bonds to 5 O)": [2.33, 2.35]}}, "dipole_of_the_free_adsorbate_debye": 0.21, "shift_of_the_vacuum_level_on_adsorption_eV": -1.55, "other_relaxed_structures": [{"binding": "1 of its N is bonded to 1 Ti of the surface. Within the adsorbate 1 Hf–H bond formed.", "closest_bonds": ["adsorbate N (which had bonds to 2 C and 1 Hf) to surface Ti (which had bonds to 5 O), 2.21 Å"], "energy_from_the_same_zero_eV": -1.27}, {"binding": "Its H is near enough to the surface's Ti for a long or partial bond.", "closest_bonds": ["adsorbate H (which had bonds to 1 C) to surface Ti (which had bonds to 5 O), 2.27 Å"], "energy_from_the_same_zero_eV": -1.16}], "structure": {"about": "In Å, from the slab's nearest atom, with z along the outward normal.", "cell_ang": [[10.972, 0.0, 0.0], [3.312, 10.46, 0.0], [0.0, 0.0, 34.0]], "adsorbate": ["Hf 0.30 3.10 2.96", "C -2.07 2.84 2.09", "C -1.55 1.54 2.26", "C -1.31 1.35 3.64", "C -1.70 2.53 4.33", "C -2.16 3.45 3.37", "H -2.40 3.32 1.17", "H -1.33 0.83 1.48", "H -0.90 0.46 4.10", "H -1.63 2.70 5.39", "H -2.52 4.45 3.56", "C 2.10 4.86 1.57", "N 0.72 4.46 1.20", "C -0.17 5.47 1.80", "H 2.84 4.14 1.23", "H 2.33 5.86 1.14", "H 2.20 5.00 2.65", "H -0.23 5.36 2.91", "H 0.20 6.48 1.64", "H -1.18 5.40 1.41", "C 3.03 1.95 3.12", "N 1.63 1.58 2.91", "C 1.56 0.15 2.69", "H 3.13 3.00 3.40", "H 3.46 1.35 3.94", "H 3.62 1.77 2.22", "H 1.90 -0.40 3.58", "H 0.55 -0.17 2.43", "H 2.20 -0.14 1.85", "C 1.37 3.09 5.78", "N 1.03 3.98 4.68", "C 0.94 5.34 5.19", "H 0.62 3.14 6.59", "H 1.43 2.06 5.44", "H 2.33 3.37 6.23", "H 0.83 6.07 4.40", "H 1.85 5.60 5.74", "H 0.10 5.46 5.89"], "nearest_atoms_of_the_slab": ["O 0.00 0.00 0.00", "Ti 0.49 4.34 -0.99", "O -1.51 7.06 -0.03", "O 4.74 3.50 0.02", "O 2.40 4.25 -1.17", "O 2.36 1.79 -0.01", "O -1.45 4.49 -1.01", "O 0.94 6.24 -1.05", "Ti 2.83 6.12 -1.43", "O -3.83 5.26 0.03", "Ti -1.92 2.65 -1.42", "O -3.83 2.75 -1.07", "O -2.38 0.79 -1.09", "O 0.92 8.74 0.01", "Ti 3.59 2.60 -1.10", "O 2.39 -0.74 -1.07", "Ti -2.66 6.13 -1.09", "Ti -1.20 -0.86 -1.07", "Ti -0.27 7.88 -1.09", "O -0.03 2.49 -1.08", "O 3.31 7.97 -1.09", "Ti 1.20 0.87 -1.08", "O 4.75 6.01 -1.09", "O 4.76 1.00 -1.07", "Ti -5.03 4.38 -1.04"]}}, "orbital_levels_from_the_vacuum_eV": {"about": "A thin slab's edges differ from a thick crystal's, and may be those of either face. An empty level within 1.2 eV of the vacuum is left out.", "r²SCAN+rVV10": {"clean_slab_over_the_whole_zone": {"highest_filled": -7.53, "lowest_empty": -5.3}, "free_adsorbate": {"highest_filled": -4.55}, "clean_slab_on_the_mesh": {"highest_filled": -7.59, "lowest_empty": -5.22}, "with_the_adsorbate_on_the_mesh": {"highest_filled": -4.77, "lowest_empty": -3.62, "shares_of_those_on_the_adsorbate": [0.99, 0.0]}}, "HSE06": {"clean_slab_over_the_whole_zone": {"highest_filled": -8.26, "lowest_empty": -4.88}, "free_adsorbate": {"highest_filled": -5.15}, "clean_slab_on_the_mesh": {"highest_filled": -8.33, "lowest_empty": -4.82}, "with_the_adsorbate_on_the_mesh": {"highest_filled": -5.35, "lowest_empty": -3.25, "shares_of_those_on_the_adsorbate": [0.99, 0.0]}}}, "runs_below": "They are those on the slab with its adsorbate, and any that ran out of memory. The references' had like inputs, and are left out with their warnings. The first steps were stopped after six on purpose, which the DFT code can call a failure.", "run_times": ["run in the DFT code that needed more memory: 83 s on 8 vCPUs (AMD EPYC).", "relaxations with a learned potential, and not DFT (164 atoms): 50 s on one shared H100.", "search for poses with the learned potential PET-MAD-S 1.6.0 and D3, 2 runs (164 atoms): 2,313 to 2,857 s each on 16 vCPUs (AMD EPYC, Intel Xeon).", "r²SCAN+rVV10 first steps from several poses in the DFT code, 5 runs (164 atoms): 435 to 2,402 s each on 8 vCPUs (AMD EPYC, Intel Xeon).", "r²SCAN+rVV10 relaxation, 6 runs (164 atoms): 595 to 3,524 s each on 8 vCPUs (AMD EPYC, Intel Xeon).", "r²SCAN+rVV10 single point, 4 runs (164 atoms): 911 to 1,279 s each on 16 vCPUs (AMD EPYC, Intel Xeon).", "rev-vdW-DF2 and RPBE single points, 2 runs (164 atoms): 159 to 160 s each on 8 vCPUs (AMD EPYC).", "HSE06 single point, 2 runs (164 atoms): 1,551 to 4,730 s each on 16 vCPUs (Intel Xeon).", "run in the DFT code that needed more memory, 2 runs: 2,004 to 2,109 s each on 16 vCPUs (AMD EPYC).", "ωB97M-V single point, 2 runs (164 atoms): 1,932 to 5,531 s each on 32 vCPUs (AMD EPYC, Intel Xeon)."]}